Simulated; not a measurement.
{"formula": "Zr5CuBi3", "space_group": "P6_3/mcm", "property": "Raman spectrum", "method": {"name": "harmonic modes at Γ, from force constants by perturbation theory in r²SCAN", "program": "The DFT code, with our own scripts for the modes and their symmetries", "known_error": "In our tests on 8 metals, half of 23 measured Raman lines were met within 2.1%, but three were 13 to 15% off."}, "notes": ["Only a few kinds of bond are examined in naming a mode's motion, so it may also stretch others.", "The lines' areas aren't calculated.", "The k-points can move a metal's low modes far: in our tests a denser mesh raised one by half in one metal, and made a large imaginary one real in another.", "The vibrations are calculated without spin–orbit coupling, which can shift them with such heavy atoms."], "caution": "Some of these results are doubtful; see the notes after them.", "values": {"lines_allowed_by_symmetry": 10, "strongest_line_cm-1": null, "strongest_line_percent_of_area": null, "strongest_line_efficiency_1e-9_per_cm_per_sr": null, "total_efficiency_1e-9_per_cm_per_sr": null, "lines": [{"frequency_cm-1": 79, "symmetry": "E2g", "kinetic_energy_and_motion": "Bi 73%, Zr 27%"}, {"frequency_cm-1": 82, "symmetry": "E1g", "kinetic_energy_and_motion": "Bi 76%, Zr 24%"}, {"frequency_cm-1": 103, "symmetry": "A1g", "kinetic_energy_and_motion": "Bi 84%, Zr 16%"}, {"frequency_cm-1": 109, "symmetry": "E2g", "kinetic_energy_and_motion": "Bi 85%, Zr 15%"}, {"frequency_cm-1": 149, "symmetry": "E1g", "kinetic_energy_and_motion": "Zr 90%; stretches Zr–Bi"}, {"frequency_cm-1": 159, "symmetry": "E2g", "kinetic_energy_and_motion": "Zr 87%; stretches Zr–Bi"}, {"frequency_cm-1": 162, "symmetry": "E2g", "kinetic_energy_and_motion": "Zr 96%"}, {"frequency_cm-1": 174, "symmetry": "E1g", "kinetic_energy_and_motion": "Zr 86%; stretches Zr–Bi"}, {"frequency_cm-1": 175, "symmetry": "A1g", "kinetic_energy_and_motion": "Zr 84%, Bi 16%"}, {"frequency_cm-1": 182, "symmetry": "E2g", "kinetic_energy_and_motion": "Zr 75%, Bi 25%; stretches Zr–Bi"}], "optical_modes_by_where_symmetry_allows_them": {"Raman": "2A1g + 3E1g + 5E2g", "infrared": "3A2u + 5E1u", "neither Raman nor infrared": "3A2g + B1g + 4B1u + 2B2g + 2B2u + 4E2u"}}, "structure": {"cell": {"a": 8.778, "c": 5.907}, "sites": [["Zr", "4d", "1/3", "2/3", 0], ["Zr", "6g", 0.2582, 0, 0.25], ["Cu", "2b", 0, 0, 0], ["Bi", "6g", 0.6137, 0, 0.25]], "relaxed_in": "r²SCAN", "starting_structure": "a measured one from the Crystallography Open Database"}, "ground_state": {"method": "r²SCAN", "program": "dft", "energy_above_hull_meV_per_atom": 0, "magnetic_order": "none"}, "notes_on_the_results": {"notes": ["In r²SCAN the crystal has no gap, so any laser would be in resonance.", "A separate calculation of its harmonic spectrum, by frozen waves, found no imaginary mode at its own wavevectors."]}, "run_times": {"this_property": ["r²SCAN DFPT Γ-point phonons with their ground state (18 atoms, 324 k-points): 89 min on 16 vCPUs (Intel Xeon)."]}}